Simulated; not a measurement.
{"formula": "La4RhSi", "space_group": "C2/c", "property": "plasma frequency and Fermi velocity", "method": {"name": "r²SCAN", "program": "The DFT code and BoltzTraP2 26.3.1", "known_error": "In our tests on 28 metals, its plasma frequencies missed the measured ones by 13% in the median and were mostly too high, most of all in the magnets Fe and FeSn, at 1.7 and 2.6 times the measured."}, "notes": ["BoltzTraP2 interpolated the bands from 1294 irreducible k-points. The sums over the Fermi surface are at 300 K, without spin–orbit coupling. The plasma frequency is Drude's, unscreened. All electrons are taken to have one mean free path λ, which isn't calculated. Correlations that make electrons heavier are left out."], "values": {"plasma_frequency_eV": 2.2, "rms_fermi_velocity_1e5_m_per_s": 2.78, "resistivity_times_mean_free_path_1e-16_ohm_m2": 30.0, "lowest_plasma_frequency_eV": 1.83, "highest_plasma_frequency_eV": 2.57, "resistivity_times_mean_free_path_along_best_axis_1e-16_ohm_m2": 22.5, "resistivity_times_mean_free_path_along_worst_axis_1e-16_ohm_m2": 41.7}, "structure": {"cell": {"a": 8.951, "b": 14.278, "c": 6.276, "beta": 119.73}, "sites": [["La", "8f", 0.121, 0.1927, 0.0778], ["La", "8f", 0.215, 0.4348, 0.3205], ["Rh", "4e", 0, 0.0063, 0.25], ["Si", "4e", 0, 0.6212, 0.25]], "relaxed_in": "r²SCAN", "starting_structure": "a calculated one from the Alexandria database"}, "ground_state": {"method": "r²SCAN", "program": "dft", "energy_above_hull_meV_per_atom": 70, "magnetic_order": "none"}, "notes_on_the_results": {"notes": ["The plasma frequency is 2.57 eV at 11° from c, 2.13 at 11° from the normal to the bc plane and 1.83 along b, with a root mean square of 2.20. On their own k-mesh, these sums have 0.70 states per eV and atom at the Fermi level.", "The resistivity times λ is 22.5 × 10⁻¹⁶ Ω m² at 8° from c, 31.9 at 8° from the normal to the bc plane and 41.7 along b, with a harmonic mean of 30.0."]}, "run_times": {"this_property": ["r²SCAN single point with band energies, 7 runs (12 atoms, 175 k-points): from 22 s (bands at 77 k-points) to 70 s (bands at 1,294 k-points) on 16 vCPUs (AMD EPYC), summing to 4.0 min.", "BoltzTraP2, band interpolation and Boltzmann transport, 4 runs (12 atoms, 9 bands): from 3 s (77 irreducible k-points) to 9 s (1,294 irreducible k-points) on 4 vCPUs (AMD EPYC), summing to 18 s.", "Together these used 66 vCPU-minutes."]}}